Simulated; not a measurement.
{"formula": "SrHf4S8", "space_group": "C2/m", "property": "relaxed structure and formation energy", "method": {"name": "r²SCAN+rVV10", "program": "dft"}, "notes": ["A learned potential took the relaxation's first steps, and DFT finished it. No distortion of lower symmetry was looked for, except any that an order of spins or orbitals brings, so the crystal may be unstable against one.", "The values with spin–orbit coupling rest on a further run, with no atom moved. All the others leave it out.", "The hull is built from a list of measured and predicted phases of these elements, in the same method. Most of those were relaxed by a learned potential and then loosely by DFT, which in a few left the potential's cell as it was.", "In our tests the cohesive energies of 22 transition metals missed by 0.4 eV per atom on average, and a compound carries its elements' errors in proportion.", "The states at the Fermi level are averaged over about 0.1 eV.", "A label such as Hf1 counts that element's sites, in the structure's order."], "values": {"formation_energy_eV_per_atom": -1.899, "energy_above_hull_meV_per_atom": 24, "cohesive_energy_eV_per_atom": 6.0, "band_gap_eV": 0.0, "states_at_fermi_level_per_eV_per_atom": 0.33, "unenhanced_sommerfeld_coefficient_mJ_per_K2_per_mol_of_atoms": 0.78, "density_g_per_cm3": 5.43, "volume_Å3_per_atom": 24.9, "magnetic_order": "none", "formation_energy_with_spin_orbit_eV_per_atom": -1.896, "band_gap_with_spin_orbit_eV": 0.0, "states_at_fermi_level_with_spin_orbit_per_eV_per_atom": 0.33, "dimensions_of_bonding": 3, "is_polar": false, "nearest_neighbours_Å": {"Hf–S": 2.52, "Sr–S": 2.96}, "neighbours": {"Sr": "6 S (2 at 2.96 and 4 at 2.97 Å)", "Hf1": "6 S (2 at 2.54 and 4 at 2.56 Å) [HfS₆ octahedron]", "Hf2": "6 S (1 at 2.52, 2 at 2.54 and 3 at 2.59 Å) [HfS₆ octahedron]", "S1": "3 Hf (2 at 2.56 and 1 at 2.59 Å) and 1 Sr at 2.96 Å", "S2": "3 Hf (1 at 2.52 and 2 at 2.54 Å)", "S3": "3 Hf (1 at 2.54, 1 at 2.56 and 1 at 2.59 Å) and 1 Sr at 2.97 Å"}, "shortest_distances_of_other_pairs_Å": {"Hf–Hf": 3.51, "Sr–Hf": 3.71}, "lowest_mixture_of_other_formulas": [{"formula": "Hf5S8", "space_group": "R-3m", "share_of_atoms": 0.5, "formation_energy_eV_per_atom": -1.797, "structure_is_by_analogy": true}, {"formula": "SrHfS3", "space_group": "Pnma", "share_of_atoms": 0.385, "formation_energy_eV_per_atom": -2.122, "structure_is_from": "OQMD"}, {"formula": "HfS2", "space_group": "P-3m1", "share_of_atoms": 0.115, "formation_energy_eV_per_atom": -1.806, "structure_is_from": "the Materials Project"}], "energy_above_that_mixture_meV_per_atom": 24}, "structure": {"cell": {"a": 12.45, "b": 7.191, "c": 9.471, "beta": 130.22}, "sites": [["Sr", "2a", 0, 0, 0], ["Hf", "4h", 0, 0.2557, 0.5], ["Hf", "4i", 0.258, 0, 0.5123], ["S", "4i", 0.0138, 0, 0.6992], ["S", "4i", 0.4783, 0, 0.2893], ["S", "8j", 0.2317, 0.2469, 0.2925]], "relaxed_in": "r²SCAN+rVV10", "before_relaxation": {"source": "a calculated one from the Alexandria database", "space_group": "C2/m", "cell": {"a": 12.494, "b": 7.217, "c": 9.599, "beta": 129.87}, "sites": [["Sr", "2a", 0, 0, 0], ["Hf", "4h", 0, 0.2557, 0.5], ["Hf", "4i", 0.2573, 0, 0.5109], ["S", "4i", 0.0131, 0, 0.6978], ["S", "4i", 0.4803, 0, 0.2934], ["S", "8j", 0.2323, 0.2469, 0.2948]]}}, "notes_on_the_results": {"notes": ["Through its 6 S, Sr shares faces with 2 Hf, and corners with 12 Hf. Through its 6 S, Hf1 shares edges with 6 Hf, and corners with 4 Sr. Through its 6 S, Hf2 shares a face with 1 Sr, edges with 6 Hf, and corners with 2 Sr.", "The formation energy is relative to fcc Sr (ferromagnetic in r²SCAN+rVV10, unlike the real metal; the moments lower that metal by about 8 meV per Sr atom), hcp Hf and orthorhombic S₈.", "Another structure of this formula, one built by analogy with a form of BaHf₄S₈, in space group R-3m, lies 15 meV per atom below the crystal. That structure has a formation energy of −1.915 eV per atom and 24.3 Å³ per atom, and is listed with 13 atoms in its primitive cell. On its own mesh of k-points, that structure's gap is zero in r²SCAN+rVV10.", "The relaxed crystal is itself among the listed phases, one from Alexandria.", "No lower state came from starting with parallel or opposed spins. The first, coarse run had moments, which died in the relaxation."], "on_the_method": {"known_error": "On compounds with a large volume per atom in our tests, it missed measured formation enthalpies by 0.06 eV per atom and volumes by 1.7% on average. Its competing phases and elements may have used any of our builds. Put on one zero, their energies agreed within 0.13 meV per atom in nine of ten, but about one magnetic run in fifty ended in another state."}}, "run_times": {"relaxation_and_ground_state": ["The learned potential PET-MAD, first guess at the structure, which DFT may not use (13 atoms): 12 s on 4 vCPUs (Intel Xeon).", "r²SCAN+rVV10 single point (13 atoms, 36 k-points, spin-polarised): 19 s on 4 vCPUs (AMD EPYC).", "r²SCAN+rVV10 single point, 12 runs: from 5 s (13 atoms, 108 k-points, light settings) to 35 s (13 atoms, 100 k-points, spin-polarised, light settings) on 16 vCPUs, summing to 3.1 min.", "r²SCAN+rVV10 relaxation, 2 runs (13 atoms, 5×5×5 k-mesh, spin-polarised, 5 steps): 17 to 27 s each on 16 vCPUs (AMD EPYC).", "r²SCAN+rVV10 single point with band energies (13 atoms, 144 k-points, bands at 213 k-points): 21 s on 16 vCPUs (AMD EPYC).", "r²SCAN+rVV10 single point with density of states (13 atoms, 63 k-points, 504-point k-mesh for the density of states): 20 s on 16 vCPUs (AMD EPYC).", "r²SCAN+rVV10+SOC single point with density of states (13 atoms, 63 k-points, 504-point k-mesh for the density of states): 51 s on 16 vCPUs (AMD EPYC).", "Together these used 89 vCPU-minutes."]}}